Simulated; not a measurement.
{"formula": "CaCu3Ga2Ru2O12", "space_group": "C2/m", "property": "orbital make-up of the electronic states", "method": {"name": "r²SCAN+U (U = 3 eV on Cu), with Löwdin's projections of the states", "program": "our DFT code", "known_error": "In our tests on eleven compounds of Cr to Ni, VASP's U, which acts on other orbitals than our DFT code's, gave the d states 1 to 9 points more of the valence edge, in one made the lowest empty state another band's, and moved the d states' centre up by up to 0.4 eV and the anion's p down by up to 0.6 in the five where those were compared, while another choice of orbitals often changes a share by 10 to 60% of itself."}, "notes": ["Our DFT code projects the states on free atoms' orbitals, made orthogonal by Löwdin's method, and our own script averages over energy, so counts and shares are approximate.", "A shell's centre is the mean energy of the middle 80% of its filled states, over all its element's atoms, and its marks are the means around their 10% and 90% points. Its count includes its share of the bonds, so a formally empty shell has one too.", "What a shell has below the lowest energy that is counted, as in the 2s bands of N, O and F, is left out, so its count can be short.", "Energies are from the valence-band top, and states are counted down to −12 eV, or −17 for Ga 4s. A shell may have gaps between its marks, so its centre is a mean and needn't be a level. Weight in a distant band can pull a mark far out, and the centre too.", "The U lowers the filled states of the shell that it acts on and raises the empty ones, so these figures depend on its size.", "The shares of the highest filled and the lowest empty state are means over any states that are degenerate with them. Those within 0.3 eV can differ, since a flatter band nearby can outweigh that state.", "The rest of the states lies in shells that aren't named, such as most elements' outer s, or in no orbital, as between the atoms. Most metals' empty p shells aren't projected on, so their neighbours' counts and shares take in part of that weight.", "The empty d shell of Ca is projected on for the shares, and not for the counts.", "The d shell of Ca is wide enough to take in part of the neighbours' states, so its weight in the filled states can be too high.", "The remaining notes are on the crystal's structure and ground state.", "r²SCAN+U can choose the wrong magnetic order, or give one to a crystal that really has none.", "Where Cu is beyond divalent, the gap and the moments can be false: r²SCAN with a U gave both to LaCuO₃, whose films are paramagnetic metals (Wang et al., arXiv:2504.07369, 2025)."], "caution": "The crystal's structure or ground state is in some doubt; see the notes after the results.", "values": {"filled_shells": {"Cu 3d": {"electrons_per_atom": 9.2, "centre_eV": -3.71, "lower_mark_eV": -5.9, "upper_mark_eV": -1.9}, "Ga 4s": {"electrons_per_atom": 0.5, "centre_eV": -6.77, "lower_mark_eV": -7.9, "upper_mark_eV": -3.3}, "Ga 4p": {"electrons_per_atom": 0.7, "centre_eV": -4.8, "lower_mark_eV": -6.8, "upper_mark_eV": -2.3}, "Ru 4d": {"electrons_per_atom": 5.6, "centre_eV": -4.35, "lower_mark_eV": -7.2, "upper_mark_eV": -0.7}, "O 2p": {"electrons_per_atom": 5.0, "centre_eV": -3.56, "lower_mark_eV": -6.7, "upper_mark_eV": -1.1}}, "shares_within_0.3_eV_of_the_valence_band_top_percent": {"O 2p": 61, "Ru 4d": 31, "Cu 3d": 5, "the rest": 3}, "shares_within_0.3_eV_of_the_conduction_band_bottom_percent": {"Ru 4d": 61, "O 2p": 31, "Cu 3d": 2, "Ca 3d": 1, "Ga 4s": 1, "Ga 4p": 1, "the rest": 4}, "shares_of_the_highest_filled_state_percent": {"O 2p": 60, "Ru 4d": 37, "the rest": 3}, "shares_of_the_lowest_empty_state_percent": {"Ru 4d": 63, "O 2p": 36, "the rest": 2}, "other_spins_edge_below_the_valence_band_top_eV": 0.18, "other_spins_edge_above_the_conduction_band_bottom_eV": 0.67, "top_and_bottom_have_opposite_spins": true}, "structure": {"cell": {"a": 10.446, "b": 7.327, "c": 7.401, "beta": 134.79}, "sites": [["Ca", "2a", 0, 0, 0], ["Cu", "2b", 0, 0.5, 0], ["Cu", "2c", 0, 0, 0.5], ["Cu", "2d", 0, 0.5, 0.5], ["Ga", "4f", 0.25, 0.25, 0.5], ["Ru", "4e", 0.25, 0.25, 0], ["O", "4i", 0.1771, 0, 0.4813], ["O", "4i", 0.1748, 0, 0.8708], ["O", "8j", 0.0047, 0.3056, 0.8284], ["O", "8j", 0.194, 0.3223, 0.6984]], "relaxed_in": "r²SCAN+U (U = 3 eV on Cu)", "starting_structure": "a calculated one from the Materials Project"}, "ground_state": {"method": "r²SCAN+U", "program": "our DFT code", "energy_above_hull_meV_per_atom": 11, "magnetic_order": "ferrimagnetic"}, "notes_on_the_results": {"notes": ["The remaining notes are on the crystal's structure and ground state.", "Another structure of this formula, one from the Materials Project in space group Pn-3, lies 11 meV per atom below the crystal.", "The electrons with a U may settle in several states, and this is the lowest that a search found in this cell.", "The crystal has moments on Ru, which has no U, and in our tests on such compounds the gap in r²SCAN+U was typically a third of HSE06's.", "The ground state leaves out spin–orbit coupling, which is strong on Ru, and can change or remove the moments, and with them the order and any gap."]}, "run_times": {"this_property": ["Our DFT code, r²SCAN+U single point with density of states, 2 runs (20 atoms, 6×6×6 k-mesh, 11×11×11 k-mesh for the density of states, spin-polarised): 2.0 to 2.2 min each on 16 vCPUs (AMD EPYC).", "Of these, the runs added for the analysis of the shells (methods run: r²SCAN+U) used 32 vCPU-minutes.", "Of these, the runs added for the analysis of the band edges (methods run: r²SCAN+U) used 36 vCPU-minutes.", "A calculation may also rest on runs that weren't added for it."]}}